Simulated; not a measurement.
{"formula": "Nb3Mn3N", "space_group": "I4_1md", "property": "relaxed structure and formation energy", "method": {"name": "r²SCAN", "program": "dft", "known_error": "On magnetic metals in our tests, it missed measured formation enthalpies by 0.08 eV per atom and volumes by 2% on average. Its competing phases and elements may have used any of our builds. Put on one zero, their energies agreed within 0.13 meV per atom in nine of ten, but about one magnetic run in fifty ended in another state."}, "notes": ["A learned potential took the relaxation's first steps, and DFT finished it. No distortion of lower symmetry was looked for, except any that an order of spins or orbitals brings, so the crystal may be unstable against one.", "In our tests the cohesive energies of 22 transition metals missed by 0.4 eV per atom on average, and a compound carries its elements' errors in proportion.", "The states at the Fermi level are averaged over about 0.1 eV.", "A label such as Nb1 counts that element's sites, in the structure's order.", "The formation energy is relative to bcc Nb, antiferromagnetic δ-Mn (lower in r²SCAN than its usual form) and N₂ molecules.", "r²SCAN can give a metal moments that are too large, or that the real one lacks, and can choose the wrong order.", "r²SCAN's large moments on Mn made several metals' volumes over 5% too large in our tests."], "values": {"formation_energy_eV_per_atom": -0.485, "energy_above_hull_meV_per_atom": 0, "cohesive_energy_eV_per_atom": 5.31, "band_gap_eV": 0.0, "states_at_fermi_level_per_eV_per_atom": 0.44, "unenhanced_sommerfeld_coefficient_mJ_per_K2_per_mol_of_atoms": 1.05, "density_g_per_cm3": 7.73, "volume_Å3_per_atom": 14.04, "magnetic_order": "ferrimagnetic", "kind_of_order_is_decided_in_this_method": true, "net_moment_μB_per_formula_unit": 2.75, "dimensions_of_bonding": 3, "is_polar": true, "nearest_neighbours_Å": {"Nb–N": 2.18, "Mn–Mn": 2.4}, "neighbours": {"Nb1, Nb2 and Nb3": "2 N at 2.18 to 2.19 Å (135 to 145° apart), 6 Mn at 2.75 to 3.14 Å and 8 Nb at 3.00 to 3.18 Å", "Mn1": "6 Mn at 2.58 to 2.78 Å and 6 Nb at 2.75 to 3.01 Å", "Mn2": "6 Mn at 2.40 to 2.60 Å and 6 Nb at 2.93 to 3.08 Å [icosahedron]", "Mn3": "6 Mn at 2.40 to 2.67 Å and 6 Nb at 2.80 to 3.14 Å", "N": "6 Nb (5 at 2.18 and 1 at 2.19 Å) [NNb₆ octahedron, angles 87 to 93°]"}, "lowest_mixture_of_other_formulas": [{"formula": "NbMn2", "space_group": "P6_3/mmc", "share_of_atoms": 0.429, "formation_energy_eV_per_atom": -0.055, "structure_is_from": "the Materials Project"}, {"formula": "Nb2N", "space_group": "P-31m", "share_of_atoms": 0.429, "formation_energy_eV_per_atom": -1.052, "structure_is_from": "the Materials Project"}, {"formula": "Mn", "share_of_atoms": 0.143}], "energy_above_that_mixture_meV_per_atom": -10}, "structure": {"cell": {"a": 8.228, "c": 11.615}, "sites": [["Nb", "4a", 0, 0, 0], ["Nb", "4a", 0, 0, 0.3779], ["Nb", "16c", 0.1842, 0.1885, 0.178], ["Mn", "8b", 0, 0.1689, 0.5942], ["Mn", "8b", 0, 0.2377, 0.8109], ["Mn", "8b", 0, 0.3403, 0.0041], ["N", "8b", 0, 0.2465, 0.306]], "relaxed_in": "r²SCAN", "before_relaxation": {"source": "a calculated one from the Alexandria database", "space_group": "Fd-3m", "origin_choice": 2, "cell": {"a": 11.408}, "sites": [["Nb", "48f", 0.4294, 0.125, 0.125], ["Mn", "16c", 0, 0, 0], ["Mn", "32e", 0.2019, 0.2019, 0.2019], ["N", "16d", 0.5, 0.5, 0.5]]}}, "notes_on_the_results": {"notes": ["The hull is built from a list of measured and predicted phases of these elements, in the same method. Most of those were relaxed by a learned potential and then loosely by DFT, which in a few left the potential's cell as it was. Where a further search of such a phase's structure and magnetic order ended lower and lowers the hull, that result counts.", "The crystal's relaxation began in space group Fd-3m with 28 atoms in the primitive cell, and didn't keep that symmetry.", "No other structure of this formula was found to lie lower."]}, "run_times": {"relaxation_and_ground_state": ["The learned potential PET-OMat, first guess at the structure, which DFT may not use (28 atoms): 9 s on 4 vCPUs (AMD EPYC).", "r²SCAN single point, 3 runs (28 atoms): from 30 s (5×5×5 k-mesh, light settings) to 1.8 min (3×3×3 k-mesh, spin-polarised) on 4 vCPUs (Intel Xeon), summing to 3.5 min.", "r²SCAN single point, 48 runs (spin-polarised): from 10 s (28 atoms, 5×5×5 k-mesh, light settings) to 3.9 min (56 atoms, 108 k-points) on 16 vCPUs, summing to 46 min.", "r²SCAN relaxation, 12 runs (spin-polarised): from 45 s (28 atoms, 5×5×5 k-mesh, 7 steps) to 7.1 min (56 atoms, 64 k-points, 10 steps) on 16 vCPUs (Intel Xeon), summing to 34 min.", "r²SCAN single point, 3 runs (28 atoms, spin-polarised, light settings): from 25 s (108 k-points) to 37 s (5×5×5 k-mesh) on 16 vCPUs (Intel Xeon), summing to 90 s.", "r²SCAN single point with band energies (28 atoms, 6×6×6 k-mesh, bands at 59 k-points, spin-polarised): 2.4 min on 16 vCPUs (Intel Xeon).", "Together these used 23 vCPU-hours."]}}